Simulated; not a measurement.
{"formula": "Cs2InPuBr6", "space_group": "P2_1/c", "property": "magnetic ground state among collinear orders", "method": {"name": "r²SCAN+U (U = 1 eV on Pu)", "program": "dft", "known_error": "Our tests don't give its error for the magnetic order of a compound of Np or Pu, and it can choose the wrong order, or give one to a crystal that really has none."}, "notes": ["The moments are spins alone, and a site's is that within a sphere whose radius is about 0.4 of its atom's shortest bond.", "The values with spin–orbit coupling rest on a further run, with no atom moved and the spins started along c. All the others leave it out. A small change in an actinide's spin doesn't show that the coupling matters little.", "The moments on plutonium are the spins alone, without the orbital moment, which opposes the spin and is usually as large or larger. The real moments on plutonium, and their order, may be quite different, or they may vanish. With five 5f electrons plutonium's real moment is about 1 μB at most, and with six it is zero, so a larger spin here doesn't mean a larger real moment."], "caution": "Some of these results are doubtful; see the notes after them.", "structure": {"cell": {"a": 8.06, "b": 8.698, "c": 14.261, "beta": 123.56}, "sites": [["Cs", "4e", 0.2249, 0.073, 0.7515], ["In", "2a", 0, 0, 0], ["Pu", "2d", 0.5, 0, 0.5], ["Br", "4e", 0.1642, 0.1802, 0.4606], ["Br", "4e", 0.284, 0.7167, 0.4602], ["Br", "4e", 0.3429, 0.0166, 0.2638]], "relaxed_in": "r²SCAN+U (U = 1 eV on Pu)", "starting_structure": "a calculated one from the Alexandria database"}, "values": {"magnetic_order": "antiferromagnetic", "kind_of_order_is_decided_in_this_method": false, "net_moment_μB_per_formula_unit": 0.0, "site_moments_μB": {"Pu": [4.81, -4.81]}, "with_spin_orbit": {"sizes_of_spin_moments_μB": {"Pu": 4.64}}, "without_it_on_the_same_k_points": {"sizes_of_spin_moments_μB": {"Pu": 4.81}}, "list_of_orders": [{"order": "the ground state's order (spins opposed in all of the Pu–Pu pairs at 8.06 Å and all at 8.35 Å)", "energy_meV_per_magnetic_atom": -0.8}, {"order": "spins opposed in all of the Pu–Pu pairs at 8.06 Å and none at 8.35 Å", "energy_meV_per_magnetic_atom": -0.7}, {"order": "spins opposed in none of the Pu–Pu pairs at 8.06 Å and half at 8.35 Å", "energy_meV_per_magnetic_atom": -0.3}, {"order": "parallel spins", "energy_meV_per_magnetic_atom": 0}]}, "ground_state": {"method": "r²SCAN+U", "program": "dft", "energy_above_hull_meV_per_atom": 9}, "notes_on_the_results": {"notes": ["By their coarse meshes of k-points, the list's energies can be several meV off.", "The magnetic order is undecided, since the lowest states are too close to rank with confidence. One of them has a net moment of 5.0 μB per formula unit, and the values are for another. Spins are opposed in all of the Pu–Pu pairs at 8.06 Å and in all at 8.35 Å. The spins form alternating (1 0 −2) layers, 6.6 Å apart. With its spins parallel, the net moment is 5.00 μB per formula unit, which counts the spin outside the spheres too. The spins lie 8.1 Å or more apart and hardly couple, so they would be paramagnetic at all but the lowest temperatures.", "This is the lowest state found from six collinear starts. The list's distances and energies, per Pu, are from rougher runs with fewer k-points, on the structure relaxed from parallel spins. With the full k-points, and relaxed only where that promised a gain, this state lies 0.4 meV per Pu below parallel spins. Relaxing this order promised next to no gain, so its structure is the one to which the parallel start relaxed. The gap depends on the order: in r²SCAN+U and on the same k-points, another state, with a net moment of 5.0 μB per formula unit, has a gap that is 0.14 eV narrower. The list leaves out further states, from +0.1 up.", "The electrons with a U may settle in several states, and this is the lowest that a search found in this cell."]}}